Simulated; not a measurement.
{"formula": "Ni2MnGeO6", "space_group": "R3", "property": "orbital make-up of the electronic states", "method": {"name": "r²SCAN+U (U = 2.4 eV on Ni and 1.7 eV on Mn), with Löwdin's projections of the states", "program": "our DFT code", "known_error": "In our tests on eleven compounds of Cr to Ni, VASP's U, which acts on other orbitals than our DFT code's, gave the d states 1 to 9 points more of the valence edge, in one made the lowest empty state another band's, and moved the d states' centre up by up to 0.4 eV and the anion's p down by up to 0.6 in the five where those were compared, while another choice of orbitals often changes a share by 10 to 60% of itself."}, "notes": ["Our DFT code projects the states on free atoms' orbitals, made orthogonal by Löwdin's method, and our own script averages over energy, so counts and shares are approximate.", "A shell's centre is the mean energy of the middle 80% of its filled states, over all its element's atoms, and its marks are the means around their 10% and 90% points. Its count includes its share of the bonds, so a formally empty shell has one too.", "What a shell has below the lowest energy that is counted, as in the 2s bands of N, O and F, is left out, so its count can be short.", "Energies are from the valence-band top, and states are counted down to −12 eV, or −17 for Ge 4s. A shell may have gaps between its marks, so its centre is a mean and needn't be a level. Weight in a distant band can pull a mark far out, and the centre too.", "The U lowers the filled states of the shell that it acts on and raises the empty ones, so these figures depend on its size.", "The shares of the highest filled and the lowest empty state are means over any states that are degenerate with them. Those within 0.3 eV can differ, since a flatter band nearby can outweigh that state.", "The rest of the states lies in shells that aren't named, such as most elements' outer s, or in no orbital, as between the atoms. Most metals' empty p shells aren't projected on, so their neighbours' counts and shares take in part of that weight.", "The remaining notes are on the crystal's structure and ground state.", "In our tests on oxides, the gap in r²SCAN with a U missed measured ones by 0.5 eV on average, and was about as often too wide as too narrow.", "r²SCAN+U can choose the wrong magnetic order, or give one to a crystal that really has none."], "caution": "The crystal's structure or ground state is in some doubt; see the notes after the results.", "values": {"filled_shells": {"Ni 3d": {"electrons_per_atom": 8.2, "centre_eV": -2.74, "lower_mark_eV": -5.6, "upper_mark_eV": -1.0}, "Mn 3d": {"electrons_per_atom": 4.8, "centre_eV": -4.63, "lower_mark_eV": -6.7, "upper_mark_eV": -1.9}, "Ge 4s": {"electrons_per_atom": 0.6, "centre_eV": -8.57, "lower_mark_eV": -9.1, "upper_mark_eV": -4.0}, "Ge 4p": {"electrons_per_atom": 0.9, "centre_eV": -5.85, "lower_mark_eV": -7.1, "upper_mark_eV": -2.7}, "O 2p": {"electrons_per_atom": 5.1, "centre_eV": -3.75, "lower_mark_eV": -6.8, "upper_mark_eV": -1.1}}, "shares_within_0.3_eV_of_the_valence_band_top_percent": {"O 2p": 66, "Ni 3d": 29, "Mn 3d": 3, "the rest": 1}, "shares_within_0.3_eV_of_the_conduction_band_bottom_percent": {"Mn 3d": 47, "O 2p": 36, "Ni 3d": 5, "Ge 4s": 3, "Ge 4p": 1, "the rest": 9}, "shares_of_the_highest_filled_state_percent": {"O 2p": 69, "Ni 3d": 29, "Mn 3d": 2, "the rest": 1}, "shares_of_the_lowest_empty_state_percent": {"Mn 3d": 45, "O 2p": 35, "Ni 3d": 6, "Ge 4s": 5, "Ge 4p": 1, "the rest": 9}, "other_spins_edge_below_the_valence_band_top_eV": 0.82, "other_spins_edge_above_the_conduction_band_bottom_eV": 1.04, "top_and_bottom_have_opposite_spins": true}, "structure": {"cell": {"a": 4.963, "c": 13.244}, "sites": [["Ni", "3a", 0, 0, 0], ["Ni", "3a", 0, 0, 0.4997], ["Mn", "3a", 0, 0, 0.204], ["Ge", "3a", 0, 0, 0.7065], ["O", "9b", 0.0462, 0.3471, 0.7729], ["O", "9b", 0.0485, 0.6997, 0.2742]], "relaxed_in": "r²SCAN+U (U = 2.4 eV on Ni and 1.7 eV on Mn)", "starting_structure": "a calculated one from the Alexandria database"}, "ground_state": {"method": "r²SCAN+U", "program": "our DFT code", "energy_above_hull_meV_per_atom": 79, "magnetic_order": "ferrimagnetic", "kind_of_order_is_decided_in_this_method": false}, "notes_on_the_results": {"notes": ["The remaining notes are on the crystal's structure and ground state.", "The magnetic order is undecided, since the lowest states are too close to rank with confidence."]}, "run_times": {"this_property": ["Our DFT code, r²SCAN+U single point with density of states (10 atoms, 6×6×6 k-mesh, 14×14×14 k-mesh for the density of states, spin-polarised): 49 s on 16 vCPUs (AMD EPYC)."]}}